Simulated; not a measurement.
{"material": "Nb on InGaP₂(001)", "family": "semiconductors under one contact", "design": {"semiconductor": "InGaP2", "face": "(001)", "contact": "Nb"}, "name": "Nb on InGaP₂(001)", "semiconductor": "InGaP2", "semiconductor_face": "(001)", "contact": "Nb", "contact_structure": "bcc", "contact_space_group": "Im-3m", "spin": "none, so any magnetic order is left out", "terminating_element": null, "segregated_element": null, "method": "Periodic cells of alternating semiconductor and contact, each with two interfaces and its own orientation of the contact, which takes the strain. The learned potential PET-MAD chose each cell's endings and arrangement. Our DFT code then relaxed all but the semiconductor's middle in r²SCAN (PAW, 480 eV). A barrier joins r²SCAN's Fermi level to the bulk's HSE06 band edges through the electrostatic potential in that middle, with spin–orbit coupling in the valence edge. It and the interface energy are means of the cell's two interfaces. The interface energy is against the bulk semiconductor and the strained contact, whose strain energy is the learned potential's, at the chemical potentials given, which are in the middle of any range that is left free, and against the pure element for any added atoms. That with no reservoir has each cell at the potentials that favour it least, of those that the two crystals allow with the difference between the two mixed elements held as given. A relaxation has settled once its forces are under 0.12 eV/Å and the next step promises under 0.03 eV, or once they are under 0.35 eV/Å and two steps have gained under 0.03 eV.", "check_against_measurements": {"summary": "The calculated electron barriers were compared with 84 published values, for cleanly laid metals and a few silicides on 16 semiconductors, and their difference between two semiconductors under one contact was 0.42 eV off (root mean square), or 0.38 eV without two partly finished cases. Diamond, SiC, GaN and ZnO were then set aside, as their barriers had been 0.6 to 1.2 eV off in separate checks of changing the contact, and on the other eleven it was 0.30 eV off, against 0.58 eV for predicting none, with barriers that were 0.16 eV too low on average, and nearly 0.4 eV on ZnS, ZnTe and CdTe. The difference between two contacts on one III–V crystal was worse than predicting none, and so was that between two nitrides or other such compounds on Si or Ge. On Ge, counting a later comparison, six of the seven contacts that were calculated under 0.35 eV measure 0.49 to 0.60. The ordered alloys, InAs, GaSb, AlSb, AlP, BP, BAs, BeTe, CdSe, the polar faces of CdS, compound contacts on any of these but Si and Ge, hole barriers, interface energies and the effect of changing the face are unchecked.", "properties": {"electron barrier": {"bar": "missed, with an error in a change of 0.42 eV, against a bar of 0.40 and 1.50 for predicting no change, once two partly finished cases are counted", "least_change_taken_as_resolved": "0.45 eV"}}, "failed": {"a barrier's change between two contacts on one III–V crystal": "an error in a change of 0.22 eV, against a bar of 0.40 and 0.17 for predicting no change", "a barrier's change between two nitrides or other such compounds on Si or Ge": "an error in a change of 0.36 eV, against a bar of 0.40 and 0.26 for predicting no change"}}, "notes": ["every interface is clean and at 0 K; the search lets the outer 3 to 4 Å of each crystal mix, which for a reactive metal can take up most or all of the contact, as that may be only 11 Å thick", "the search is short and can miss the lowest arrangement, and the barriers have no image lowering or band bending", "the k-mesh is shifted to leave out the zone's centre, so states at a band's very edge aren't sampled; a negative barrier means that the Fermi level lies in the band, and its size is rough", "VASP supplied the band edges' small steps from the k-mesh to the true extrema, and the spin–orbit shift", "the two mixed elements' chemical potentials differ as the energies of formation of InP and GaP do, or as nearly as the contact allows", "InGaP₂ is an ordered crystal, which stands for the alloy with equal parts"], "caution": "Some of these results are doubtful; see the notes after them.", "electron_barrier_eV": 0.85, "hole_barrier_eV": 0.88, "hse06_band_gap_eV": 1.73, "interface_energy_J_per_m2": -0.45, "interface_energy_with_no_reservoir_J_per_m2": -0.23, "values_are": "means over the cells", "cells_without_a_result": 0, "barrier_standard_error_eV": 0.07, "barrier_standard_error_is": "from the 0.14 eV by which such a contact's cells usually scatter", "chemical_potentials_against_the_elements_eV": {"In": -0.35, "Ga": -0.64, "P": -0.35, "Nb": 0.0}, "cells": [{"contact_face": "(211)", "contact_strains_percent": [4.3, -4.2], "area_angstrom2": 80.1, "formula": "Ga20In20Nb58P47", "electron_barrier_eV": 0.83, "hole_barrier_eV": 0.91, "interface_energy_J_per_m2": -0.54, "rough_electron_barriers_at_the_semiconductors_upper_and_lower_faces_from_the_field_in_its_middle_eV": [0.67, 0.99], "depth_of_the_deepest_atom_whose_bonding_differs_from_the_bulks_angstrom": 4.0, "k_mesh": [4, 4, 1], "largest_force_eV_per_angstrom": 0.111, "relaxation_settled": true, "thickest_mixed_layer_angstrom": 3.6, "contact_atoms": 58, "contact_atoms_over_3.6_angstrom_from_the_semiconductors": 25, "structure_from_the_learned_potential": {"lattice_angstrom": [[4.002, 8.004, 0.0], [-8.004, 4.002, 0.0], [-0.829, -2.447, 36.947]], "species": ["Nb", "Nb", "Nb", "Nb", "Nb", "Nb", "Nb", "Nb", "Nb", "Nb", "Nb", "Nb", "P", "P", "Nb", "Nb", "Nb", "Nb", "Nb", "P", "P", "P", "P", "Nb", "In", "In", "In", "In", "In", "P", "P", "P", "P", "P", "Ga", "Ga", "Ga", "Ga", "Ga", "P", "P", "P", "P", "P", "In", "In", "In", "In", "In", "P", "P", "P", "P", "P", "Ga", "Ga", "Ga", "Ga", "Ga", "P", "P", "P", "P", "P", "In", "In", "In", "In", "In", "P", "P", "P", "P", "P", "Ga", "Ga", "Ga", "Ga", "Ga", "P", "P", "P", "P", "P", "In", "In", "In", "In", "In", "P", "P", "Ga", "P", "P", "P", "Ga", "Ga", "Nb", "Ga", "Ga", "Nb", "P", "Nb", "Nb", "P", "Nb", "P", "P", "P", "Nb", "Nb", "Nb", "Nb", "Nb", "P", "Nb", "Nb", "Nb", "Nb", "Nb", "Nb", "Nb", "Nb", "Nb", "Nb", "Nb", "Nb", "Nb", "Nb", "Nb", "Nb", "Nb", "Nb", "Nb", "Nb", "Nb", "Nb", "Nb", "Nb", "Nb", "Nb", "Nb", "Nb", "Nb", "Nb"], "cartesian_positions_angstrom": [[1.585, 4.902, -15.721], [0.294, 2.346, -15.612], [2.916, 7.654, -15.462], [-3.667, 4.315, -15.472], [-2.41, 7.018, -15.45], [-1.09, 9.7, -15.424], [0.422, 7.676, -14.247], [-0.759, 5.088, -14.164], [-6.06, 4.499, -14.244], [-3.614, 9.738, -14.105], [-4.794, 7.142, -14.111], [-2.227, 2.424, -13.867], [-0.278, 1.064, -13.543], [1.836, 5.468, -13.329], [-3.069, 5.348, -12.755], [0.836, 3.121, -12.682], [-4.75, 2.767, -12.661], [-1.952, 7.992, -12.558], [2.604, 7.521, -12.128], [-5.35, 5.467, -12.025], [-3.066, 10.518, -11.849], [-1.355, 3.868, -11.806], [0.425, 8.692, -11.984], [0.025, 6.068, -11.596], [-2.382, 6.509, -9.97], [-1.749, 1.468, -9.963], [-6.078, 6.715, -9.765], [-2.018, 9.424, -9.724], [2.232, 5.748, -9.794], [-0.116, 6.02, -8.577], [-3.874, 1.991, -8.493], [-4.11, 6.063, -8.249], [0.017, 2.017, -8.25], [-3.931, 9.971, -8.134], [-3.99, 3.965, -7.096], [-4.001, 7.994, -6.851], [0.046, 0.027, -6.941], [-0.085, 4.078, -7.096], [0.039, 7.991, -7.151], [-5.944, 3.992, -5.706], [1.924, 4.018, -5.703], [1.985, 7.998, -5.733], [-2.027, 4.013, -5.731], [-1.924, 7.993, -5.707], [-2.001, 10.005, -4.164], [-6.003, 6.003, -4.164], [2.001, 6.003, -4.164], [-2.001, 2.001, -4.164], [-2.001, 6.003, -4.164], [0.0, 10.005, -2.616], [-4.002, 6.003, -2.616], [-4.002, 10.005, -2.616], [0.0, 2.001, -2.616], [0.0, 6.003, -2.616], [-4.002, 4.002, -1.308], [-4.002, 8.004, -1.308], [0.0, 0.0, -1.308], [0.0, 4.002, -1.308], [0.0, 8.004, -1.308], [-6.003, 4.002, 0.0], [2.001, 4.002, 0.0], [2.001, 8.004, 0.0], [-2.001, 4.002, 0.0], [-2.001, 8.004, 0.0], [-2.001, 10.005, 1.549], [-6.003, 6.003, 1.549], [2.001, 6.003, 1.549], [-2.001, 2.001, 1.549], [-2.001, 6.003, 1.549], [0.0, 10.005, 3.098], [-4.002, 6.003, 3.098], [-4.002, 10.005, 3.098], [0.0, 2.001, 3.098], [0.0, 6.003, 3.098], [-4.002, 4.002, 4.406], [-4.002, 8.004, 4.406], [0.0, 0.0, 4.406], [0.0, 4.002, 4.406], [0.0, 8.004, 4.406], [-6.004, 3.934, 5.702], [2.016, 4.086, 5.674], [1.989, 7.884, 5.739], [-2.002, 4.05, 5.7], [-2.014, 8.012, 5.805], [-5.919, 6.028, 7.055], [-2.011, 1.957, 7.128], [-2.074, 10.032, 7.4], [1.719, 5.912, 7.434], [-2.038, 6.017, 7.426], [0.14, 2.013, 8.641], [-3.888, 2.447, 8.734], [-0.339, 4.41, 9.005], [-4.274, 6.202, 9.02], [-4.005, 9.828, 9.218], [-0.947, 6.919, 9.834], [3.516, 8.108, 9.816], [-3.217, 4.357, 10.072], [1.566, 6.236, 10.296], [0.429, 8.857, 10.372], [-3.227, 7.849, 10.443], [-6.246, 5.406, 10.739], [1.293, 3.913, 10.986], [-0.931, 4.992, 11.616], [-3.417, 10.375, 11.742], [-5.222, 3.384, 11.723], [2.408, 8.35, 12.158], [-1.881, 2.724, 12.146], [0.27, 6.994, 12.564], [-4.852, 6.555, 12.486], [0.574, 2.676, 13.053], [-0.29, 9.591, 13.071], [2.13, 5.188, 13.112], [-3.383, 4.581, 13.039], [-2.237, 7.358, 12.976], [3.534, 7.235, 13.967], [-5.932, 4.462, 14.112], [-0.437, 5.318, 14.528], [-1.796, 2.61, 14.67], [1.101, 7.808, 14.761], [-2.9, 9.576, 14.675], [-4.52, 7.149, 14.799], [-2.891, 5.298, 15.871], [1.081, 3.34, 15.917], [-4.206, 2.651, 15.813], [-0.128, 0.665, 15.966], [-1.465, 7.886, 16.003], [2.54, 5.909, 16.047], [-1.293, 3.5, 17.315], [-5.306, 5.409, 17.218], [1.411, 8.816, 17.388], [-2.564, 10.758, 17.298], [0.046, 6.144, 17.324], [-3.91, 8.096, 17.406], [0.304, 1.549, 18.619], [-3.728, 3.58, 18.657], [2.968, 6.894, 18.713], [-1.014, 8.906, 18.732], [1.614, 4.232, 18.672], [-2.385, 6.24, 18.719], [-6.076, 3.698, 20.012], [-2.16, 1.716, 20.074], [-3.464, 9.019, 20.073], [0.515, 7.049, 20.165], [-4.796, 6.373, 20.029], [-0.836, 4.388, 19.989]]}, "structure_relaxed_in_r2scan": {"lattice_angstrom": [[4.002, 8.004, 0.0], [-8.004, 4.002, 0.0], [-0.841, -2.447, 36.907]], "species": ["Nb", "Nb", "Nb", "Nb", "Nb", "Nb", "Nb", "Nb", "Nb", "Nb", "Nb", "Nb", "P", "P", "Nb", "Nb", "Nb", "Nb", "Nb", "P", "P", "P", "P", "Nb", "In", "In", "In", "In", "In", "P", "P", "P", "P", "P", "Ga", "Ga", "Ga", "Ga", "Ga", "P", "P", "P", "P", "P", "In", "In", "In", "In", "In", "P", "P", "P", "P", "P", "Ga", "Ga", "Ga", "Ga", "Ga", "P", "P", "P", "P", "P", "In", "In", "In", "In", "In", "P", "P", "P", "P", "P", "Ga", "Ga", "Ga", "Ga", "Ga", "P", "P", "P", "P", "P", "In", "In", "In", "In", "In", "P", "P", "Ga", "P", "P", "P", "Ga", "Ga", "Nb", "Ga", "Ga", "Nb", "P", "Nb", "Nb", "P", "Nb", "P", "P", "P", "Nb", "Nb", "Nb", "Nb", "Nb", "P", "Nb", "Nb", "Nb", "Nb", "Nb", "Nb", "Nb", "Nb", "Nb", "Nb", "Nb", "Nb", "Nb", "Nb", "Nb", "Nb", "Nb", "Nb", "Nb", "Nb", "Nb", "Nb", "Nb", "Nb", "Nb", "Nb", "Nb", "Nb", "Nb", "Nb"], "cartesian_positions_angstrom": [[1.569, 4.863, -15.696], [0.294, 2.299, -15.597], [2.903, 7.597, -15.475], [-3.697, 4.285, -15.491], [-2.425, 6.961, -15.476], [-1.088, 9.66, -15.452], [0.411, 7.666, -14.27], [-0.769, 5.084, -14.171], [-6.066, 4.456, -14.205], [-3.628, 9.689, -14.122], [-4.797, 7.104, -14.105], [-2.206, 2.442, -13.96], [-0.3, 1.015, -13.542], [1.852, 5.361, -13.306], [-3.066, 5.335, -12.754], [0.811, 3.065, -12.685], [-4.716, 2.732, -12.688], [-1.968, 7.948, -12.573], [2.56, 7.456, -12.155], [-5.34, 5.443, -11.984], [-3.04, 10.49, -11.879], [-1.39, 3.811, -11.818], [0.39, 8.605, -11.975], [0.044, 6.003, -11.604], [-2.352, 6.513, -9.98], [-1.719, 1.438, -9.97], [-6.066, 6.781, -9.795], [-1.996, 9.441, -9.745], [2.211, 5.874, -9.724], [-0.122, 6.019, -8.524], [-3.862, 1.997, -8.49], [-4.11, 6.076, -8.277], [0.045, 2.038, -8.264], [-3.901, 9.979, -8.125], [-4.005, 3.972, -7.112], [-4.007, 7.987, -6.864], [0.06, 0.046, -6.952], [-0.095, 4.069, -7.07], [0.031, 8.014, -7.132], [-5.944, 3.998, -5.702], [1.922, 4.019, -5.7], [2.001, 8.003, -5.734], [-2.049, 4.014, -5.727], [-1.935, 7.998, -5.702], [-2.001, 10.005, -4.164], [-6.003, 6.003, -4.164], [2.001, 6.003, -4.164], [-2.001, 2.001, -4.164], [-2.001, 6.003, -4.164], [0.0, 10.005, -2.616], [-4.002, 6.003, -2.616], [-4.002, 10.005, -2.616], [0.0, 2.001, -2.616], [0.0, 6.003, -2.616], [-4.002, 4.002, -1.308], [-4.002, 8.004, -1.308], [0.0, 0.0, -1.308], [0.0, 4.002, -1.308], [0.0, 8.004, -1.308], [-6.003, 4.002, 0.0], [2.001, 4.002, 0.0], [2.001, 8.004, 0.0], [-2.001, 4.002, 0.0], [-2.001, 8.004, 0.0], [-2.001, 10.005, 1.549], [-6.003, 6.003, 1.549], [2.001, 6.003, 1.549], [-2.001, 2.001, 1.549], [-2.001, 6.003, 1.549], [0.0, 10.005, 3.098], [-4.002, 6.003, 3.098], [-4.002, 10.005, 3.098], [0.0, 2.001, 3.098], [0.0, 6.003, 3.098], [-4.002, 4.002, 4.406], [-4.002, 8.004, 4.406], [0.0, 0.0, 4.406], [0.0, 4.002, 4.406], [0.0, 8.004, 4.406], [-6.0, 3.964, 5.712], [2.017, 4.082, 5.692], [1.985, 7.883, 5.729], [-2.013, 4.042, 5.678], [-2.012, 8.028, 5.797], [-5.873, 6.035, 7.119], [-2.013, 1.955, 7.116], [-2.064, 10.053, 7.404], [1.714, 5.934, 7.452], [-1.998, 6.008, 7.381], [0.122, 1.987, 8.639], [-3.88, 2.472, 8.73], [-0.346, 4.387, 8.949], [-4.224, 6.261, 9.098], [-3.958, 9.791, 9.254], [-0.821, 6.9, 9.69], [3.504, 8.088, 9.808], [-3.133, 4.374, 10.005], [1.606, 6.233, 10.301], [0.311, 8.888, 10.387], [-2.987, 7.812, 10.535], [-6.242, 5.432, 10.743], [1.294, 3.919, 11.021], [-0.944, 5.024, 11.572], [-3.409, 10.386, 11.722], [-5.215, 3.419, 11.766], [2.318, 8.359, 12.141], [-1.81, 2.736, 12.113], [0.246, 6.962, 12.57], [-4.858, 6.493, 12.527], [0.584, 2.682, 13.09], [-0.3, 9.607, 13.074], [2.14, 5.207, 13.14], [-3.323, 4.576, 13.076], [-2.198, 7.367, 13.142], [3.53, 7.299, 13.93], [-5.859, 4.496, 14.191], [-0.413, 5.292, 14.566], [-1.777, 2.603, 14.64], [1.059, 7.817, 14.732], [-2.909, 9.632, 14.68], [-4.504, 7.196, 14.788], [-2.879, 5.321, 15.902], [1.115, 3.375, 15.945], [-4.172, 2.667, 15.85], [-0.113, 0.685, 15.974], [-1.473, 7.94, 16.044], [2.542, 5.965, 16.035], [-1.29, 3.481, 17.296], [-5.291, 5.435, 17.252], [1.418, 8.82, 17.355], [-2.556, 10.78, 17.315], [0.06, 6.142, 17.335], [-3.918, 8.107, 17.398], [0.296, 1.552, 18.618], [-3.731, 3.571, 18.649], [2.969, 6.907, 18.692], [-1.02, 8.91, 18.692], [1.619, 4.23, 18.668], [-2.395, 6.231, 18.692], [-6.077, 3.675, 20.003], [-2.174, 1.715, 20.026], [-3.466, 8.991, 20.053], [0.519, 7.038, 20.091], [-4.804, 6.347, 20.002], [-0.847, 4.372, 19.963]]}}, {"contact_face": "(110)", "contact_strains_percent": [-1.1, -6.7], "area_angstrom2": 64.1, "formula": "Ga16In16Nb49P37", "electron_barrier_eV": 0.93, "hole_barrier_eV": 0.8, "interface_energy_J_per_m2": -0.58, "depth_of_the_deepest_atom_whose_bonding_differs_from_the_bulks_angstrom": 4.2, "k_mesh": [4, 4, 1], "largest_force_eV_per_angstrom": 0.069, "relaxation_settled": true, "thickest_mixed_layer_angstrom": 2.5, "contact_atoms": 49, "contact_atoms_over_3.6_angstrom_from_the_semiconductors": 19, "structure_from_the_learned_potential": {"lattice_angstrom": [[8.004, 0.0, 0.0], [0.0, 8.004, 0.0], [3.156, -0.065, 37.051]], "species": ["Nb", "Nb", "Nb", "Nb", "Nb", "Nb", "Nb", "Nb", "Nb", "P", "P", "P", "Nb", "Nb", "Nb", "Nb", "Nb", "Nb", "P", "P", "Nb", "In", "In", "In", "In", "P", "P", "P", "P", "Ga", "Ga", "Ga", "Ga", "P", "P", "P", "P", "In", "In", "In", "In", "P", "P", "P", "P", "Ga", "Ga", "Ga", "Ga", "P", "P", "P", "P", "In", "In", "In", "In", "P", "P", "P", "P", "Ga", "Ga", "Ga", "Ga", "P", "P", "P", "P", "In", "In", "In", "In", "P", "Ga", "Ga", "P", "Ga", "P", "P", "Nb", "Ga", "Nb", "Nb", "Nb", "Nb", "Nb", "P", "P", "P", "P", "Nb", "Nb", "Nb", "Nb", "Nb", "Nb", "Nb", "Nb", "Nb", "Nb", "Nb", "Nb", "Nb", "Nb", "Nb", "Nb", "Nb", "Nb", "Nb", "Nb", "Nb", "Nb", "Nb", "Nb", "Nb", "Nb", "Nb"], "cartesian_positions_angstrom": [[1.27, 5.205, -15.431], [6.899, 1.638, -15.286], [4.068, 6.251, -15.301], [6.769, 7.043, -15.3], [3.966, 3.619, -15.289], [4.215, 0.919, -15.23], [6.638, 4.321, -15.244], [1.47, 2.568, -15.115], [1.56, 7.876, -15.017], [5.398, 2.588, -13.464], [7.795, 5.952, -13.351], [3.489, 7.54, -13.053], [2.3, 5.31, -12.985], [5.234, 5.268, -12.852], [7.779, 3.161, -12.766], [2.979, 2.122, -12.726], [5.99, 0.129, -12.683], [0.992, 0.135, -12.31], [1.74, 3.712, -11.18], [6.023, 4.001, -10.936], [-0.018, 5.414, -10.961], [5.633, 6.745, -10.034], [2.234, 6.684, -9.937], [6.124, 1.641, -9.998], [2.066, 1.602, -9.736], [7.937, 6.007, -8.486], [3.991, 6.104, -8.247], [4.121, 1.97, -8.318], [8.014, 1.955, -8.313], [0.007, -0.024, -7.041], [-0.022, 4.013, -7.086], [4.023, 8.066, -6.916], [4.005, 3.98, -7.058], [6.044, -0.012, -5.685], [6.002, 4.013, -5.736], [1.987, 7.998, -5.692], [1.986, 4.013, -5.756], [6.003, 6.003, -4.164], [6.003, 2.001, -4.164], [2.001, 6.003, -4.164], [2.001, 2.001, -4.164], [8.004, 6.003, -2.616], [0.0, 2.001, -2.616], [4.002, 6.003, -2.616], [4.002, 2.001, -2.616], [0.0, 0.0, -1.308], [0.0, 4.002, -1.308], [4.002, 8.004, -1.308], [4.002, 4.002, -1.308], [6.003, 0.0, 0.0], [6.003, 4.002, 0.0], [2.001, 8.004, 0.0], [2.001, 4.002, 0.0], [6.003, 6.003, 1.549], [6.003, 2.001, 1.549], [2.001, 6.003, 1.549], [2.001, 2.001, 1.549], [8.004, 6.003, 3.098], [0.0, 2.001, 3.098], [4.002, 6.003, 3.098], [4.002, 2.001, 3.098], [0.0, 0.0, 4.406], [0.0, 4.002, 4.406], [4.002, 8.004, 4.406], [4.002, 4.002, 4.406], [5.983, -0.156, 5.662], [5.992, 4.004, 5.74], [2.028, 8.066, 5.792], [2.021, 4.063, 5.698], [5.735, 1.87, 7.062], [5.254, 5.977, 7.268], [2.119, 6.023, 7.33], [2.099, 2.145, 7.372], [7.848, 2.078, 8.593], [7.017, 3.869, 9.824], [4.693, 1.604, 9.419], [6.035, 7.168, 9.671], [0.885, 5.902, 9.688], [2.859, -0.031, 9.802], [3.08, 3.5, 9.646], [3.956, 5.772, 9.897], [0.801, 1.574, 10.682], [4.835, 3.237, 11.575], [6.924, 5.857, 11.618], [4.714, 0.136, 11.694], [1.84, 4.173, 11.758], [1.734, 7.329, 11.943], [2.806, 1.852, 12.378], [7.367, 3.454, 12.414], [4.32, 5.59, 12.386], [7.272, 0.25, 12.379], [6.001, 1.689, 14.142], [5.844, 7.006, 14.288], [5.866, 4.38, 14.27], [0.529, 5.164, 14.273], [3.287, 3.487, 14.308], [0.716, 2.48, 14.299], [3.115, 6.153, 14.439], [3.306, 0.745, 14.512], [0.542, -0.201, 14.506], [4.611, 2.54, 16.78], [1.934, 1.65, 16.859], [7.248, 0.772, 16.788], [4.552, 5.192, 16.821], [1.885, 4.284, 16.797], [7.255, 3.415, 16.742], [4.619, -0.142, 16.877], [1.912, 6.958, 16.92], [7.217, 6.072, 16.778], [3.233, 3.364, 19.329], [0.574, 2.537, 19.283], [5.935, 1.659, 19.361], [3.217, 6.059, 19.311], [0.556, 5.183, 19.29], [5.912, 4.307, 19.222], [3.3, 0.729, 19.333], [0.583, -0.11, 19.319], [5.909, 6.997, 19.35]]}, "structure_relaxed_in_r2scan": {"lattice_angstrom": [[8.004, 0.0, 0.0], [0.0, 8.004, 0.0], [3.193, -0.105, 36.965]], "species": ["Nb", "Nb", "Nb", "Nb", "Nb", "Nb", "Nb", "Nb", "Nb", "P", "P", "P", "Nb", "Nb", "Nb", "Nb", "Nb", "Nb", "P", "P", "Nb", "In", "In", "In", "In", "P", "P", "P", "P", "Ga", "Ga", "Ga", "Ga", "P", "P", "P", "P", "In", "In", "In", "In", "P", "P", "P", "P", "Ga", "Ga", "Ga", "Ga", "P", "P", "P", "P", "In", "In", "In", "In", "P", "P", "P", "P", "Ga", "Ga", "Ga", "Ga", "P", "P", "P", "P", "In", "In", "In", "In", "P", "Ga", "Ga", "P", "Ga", "P", "P", "Nb", "Ga", "Nb", "Nb", "Nb", "Nb", "Nb", "P", "P", "P", "P", "Nb", "Nb", "Nb", "Nb", "Nb", "Nb", "Nb", "Nb", "Nb", "Nb", "Nb", "Nb", "Nb", "Nb", "Nb", "Nb", "Nb", "Nb", "Nb", "Nb", "Nb", "Nb", "Nb", "Nb", "Nb", "Nb", "Nb"], "cartesian_positions_angstrom": [[1.225, 5.236, -15.396], [6.85, 1.674, -15.253], [3.999, 6.257, -15.265], [6.718, 7.093, -15.247], [3.916, 3.629, -15.269], [4.175, 0.943, -15.215], [6.576, 4.36, -15.214], [1.393, 2.604, -15.121], [1.5, 7.894, -15.013], [5.345, 2.597, -13.4], [7.732, 5.996, -13.293], [3.402, 7.593, -13.051], [2.244, 5.372, -12.944], [5.206, 5.222, -12.826], [7.736, 3.13, -12.758], [2.922, 2.165, -12.759], [5.871, 0.142, -12.663], [0.853, 0.285, -12.338], [1.697, 3.67, -11.191], [5.99, 3.969, -10.893], [-0.046, 5.364, -10.948], [5.585, 6.701, -10.061], [2.203, 6.716, -10.0], [6.287, 1.564, -10.078], [2.169, 1.599, -9.756], [7.962, 6.009, -8.48], [3.947, 6.094, -8.278], [4.227, 1.945, -8.348], [8.092, 1.946, -8.318], [0.029, -0.018, -7.034], [-0.001, 4.0, -7.092], [4.041, 8.06, -6.94], [4.024, 3.954, -7.081], [6.054, -0.016, -5.689], [6.013, 4.014, -5.743], [2.009, 7.998, -5.695], [2.011, 4.007, -5.761], [6.003, 6.003, -4.164], [6.003, 2.001, -4.164], [2.001, 6.003, -4.164], [2.001, 2.001, -4.164], [8.004, 6.003, -2.616], [0.0, 2.001, -2.616], [4.002, 6.003, -2.616], [4.002, 2.001, -2.616], [0.0, 0.0, -1.308], [0.0, 4.002, -1.308], [4.002, 8.004, -1.308], [4.002, 4.002, -1.308], [6.003, 0.0, 0.0], [6.003, 4.002, 0.0], [2.001, 8.004, 0.0], [2.001, 4.002, 0.0], [6.003, 6.003, 1.549], [6.003, 2.001, 1.549], [2.001, 6.003, 1.549], [2.001, 2.001, 1.549], [8.004, 6.003, 3.098], [0.0, 2.001, 3.098], [4.002, 6.003, 3.098], [4.002, 2.001, 3.098], [0.0, 0.0, 4.406], [0.0, 4.002, 4.406], [4.002, 8.004, 4.406], [4.002, 4.002, 4.406], [5.985, -0.154, 5.669], [5.991, 4.007, 5.753], [2.025, 8.073, 5.808], [2.018, 4.079, 5.693], [5.771, 1.868, 7.086], [5.274, 5.979, 7.276], [2.189, 6.025, 7.348], [2.143, 2.171, 7.362], [7.893, 2.176, 8.573], [6.917, 3.933, 9.757], [4.728, 1.59, 9.428], [6.027, 7.173, 9.654], [0.903, 5.859, 9.728], [2.867, -0.037, 9.818], [3.037, 3.465, 9.669], [3.92, 5.729, 9.912], [0.815, 1.582, 10.64], [4.845, 3.25, 11.53], [6.941, 5.881, 11.636], [4.709, 0.097, 11.697], [1.857, 4.216, 11.851], [1.699, 7.385, 11.959], [2.798, 1.863, 12.37], [7.369, 3.48, 12.352], [4.333, 5.556, 12.418], [7.24, 0.267, 12.354], [5.99, 1.68, 14.152], [5.832, 6.988, 14.294], [5.875, 4.354, 14.271], [0.515, 5.161, 14.261], [3.289, 3.482, 14.293], [0.679, 2.477, 14.285], [3.124, 6.153, 14.436], [3.306, 0.716, 14.48], [0.511, -0.21, 14.487], [4.58, 2.555, 16.749], [1.92, 1.648, 16.793], [7.254, 0.748, 16.765], [4.529, 5.197, 16.812], [1.84, 4.286, 16.777], [7.214, 3.392, 16.742], [4.618, -0.133, 16.868], [1.91, 6.953, 16.884], [7.212, 6.068, 16.751], [3.207, 3.364, 19.305], [0.566, 2.528, 19.219], [5.927, 1.659, 19.289], [3.203, 6.079, 19.284], [0.537, 5.188, 19.249], [5.886, 4.314, 19.191], [3.296, 0.737, 19.281], [0.579, -0.125, 19.282], [5.892, 6.989, 19.327]]}}, {"contact_face": "(110)", "contact_strains_percent": [3.6, 0.2], "area_angstrom2": 80.1, "formula": "Ga20In20Nb53P46", "electron_barrier_eV": 0.86, "hole_barrier_eV": 0.87, "interface_energy_J_per_m2": -0.41, "rough_electron_barriers_at_the_semiconductors_upper_and_lower_faces_from_the_field_in_its_middle_eV": [0.69, 1.03], "k_mesh": [6, 2, 1], "largest_force_eV_per_angstrom": 0.064, "relaxation_settled": true, "thickest_mixed_layer_angstrom": 2.5, "contact_atoms": 53, "contact_atoms_over_3.6_angstrom_from_the_semiconductors": 20, "structure_from_the_learned_potential": {"lattice_angstrom": [[4.002, 4.002, 0.0], [-12.006, 8.004, 0.0], [-6.363, 3.253, 35.777]], "species": ["Nb", "Nb", "Nb", "Nb", "Nb", "Nb", "Nb", "Nb", "Nb", "Nb", "P", "P", "P", "Nb", "Nb", "Nb", "Nb", "Nb", "Nb", "Nb", "Nb", "P", "P", "Nb", "In", "In", "In", "In", "In", "P", "P", "P", "P", "P", "Ga", "Ga", "Ga", "Ga", "Ga", "P", "P", "P", "P", "P", "In", "In", "In", "In", "In", "P", "P", "P", "P", "P", "Ga", "Ga", "Ga", "Ga", "Ga", "P", "P", "P", "P", "P", "In", "In", "In", "In", "In", "P", "P", "P", "P", "P", "Ga", "Ga", "Ga", "Ga", "Ga", "P", "P", "P", "P", "P", "In", "In", "In", "In", "In", "P", "P", "P", "P", "P", "Ga", "Ga", "Ga", "Ga", "Nb", "Nb", "Nb", "Nb", "Ga", "P", "P", "P", "P", "P", "P", "Nb", "Nb", "Nb", "Nb", "Nb", "Nb", "Nb", "Nb", "Nb", "Nb", "Nb", "Nb", "Nb", "Nb", "Nb", "Nb", "Nb", "Nb", "Nb", "Nb", "Nb", "Nb", "Nb", "Nb", "Nb", "Nb", "Nb", "Nb", "Nb", "Nb"], "cartesian_positions_angstrom": [[-6.334, 7.521, -15.038], [-3.901, 6.082, -15.006], [-0.721, 7.246, -14.987], [-8.017, 11.667, -14.889], [-5.677, 10.15, -14.986], [-3.148, 8.81, -14.988], [1.788, 5.567, -14.856], [-8.864, 8.889, -14.914], [-1.469, 4.49, -14.862], [0.786, 2.614, -14.746], [-7.993, 6.845, -13.254], [-3.47, 4.318, -13.116], [-0.482, 1.297, -12.888], [-5.554, 5.762, -12.714], [2.387, 2.995, -12.632], [-2.223, 6.599, -12.672], [-10.344, 7.844, -12.551], [-7.367, 9.224, -12.523], [0.716, 5.736, -12.429], [-4.599, 8.495, -12.452], [-1.185, 3.638, -12.173], [-2.626, 8.329, -10.889], [0.947, 3.883, -10.796], [-4.144, 4.324, -10.718], [-5.968, 6.924, -10.034], [-6.018, 10.29, -9.979], [-9.926, 9.478, -9.966], [-1.672, 5.713, -9.91], [-1.987, 2.146, -9.733], [-3.992, 5.906, -8.511], [-7.948, 6.17, -8.446], [-7.991, 9.985, -8.329], [0.079, 1.897, -8.308], [0.042, 6.062, -8.129], [-7.989, 8.03, -6.986], [-4.058, 4.092, -6.947], [-3.963, 8.079, -7.191], [-0.023, -0.051, -6.995], [0.027, 3.92, -6.997], [-10.004, 7.998, -5.699], [-2.064, 8.016, -5.724], [-5.933, 8.002, -5.76], [2.0, 3.989, -5.684], [-2.004, 4.009, -5.714], [-6.003, 10.005, -4.164], [-2.001, 6.003, -4.164], [-6.003, 6.003, -4.164], [2.001, 2.001, -4.164], [-2.001, 2.001, -4.164], [-8.004, 6.003, -2.616], [0.0, 6.003, -2.616], [-4.002, 6.003, -2.616], [-8.004, 10.005, -2.616], [0.0, 2.001, -2.616], [-8.004, 8.004, -1.308], [-4.002, 4.002, -1.308], [-4.002, 8.004, -1.308], [0.0, 0.0, -1.308], [0.0, 4.002, -1.308], [-10.005, 8.004, 0.0], [-2.001, 8.004, 0.0], [-6.003, 8.004, 0.0], [2.001, 4.002, 0.0], [-2.001, 4.002, 0.0], [-6.003, 10.005, 1.549], [-2.001, 6.003, 1.549], [-6.003, 6.003, 1.549], [2.001, 2.001, 1.549], [-2.001, 2.001, 1.549], [-8.004, 6.003, 3.098], [0.0, 6.003, 3.098], [-4.002, 6.003, 3.098], [-8.004, 10.005, 3.098], [0.0, 2.001, 3.098], [-8.004, 8.004, 4.406], [-4.002, 4.002, 4.406], [-4.002, 8.004, 4.406], [0.0, 0.0, 4.406], [0.0, 4.002, 4.406], [-10.033, 7.974, 5.742], [-1.989, 7.976, 5.735], [-5.995, 7.982, 5.675], [2.005, 4.004, 5.725], [-1.997, 4.031, 5.705], [-5.995, 6.009, 7.234], [-1.874, 5.992, 7.314], [-1.874, 2.042, 7.252], [-6.13, 9.916, 7.275], [-9.96, 9.997, 7.299], [-8.061, 6.139, 8.702], [0.169, 6.115, 8.884], [-8.044, 9.929, 8.953], [-0.008, 2.005, 8.995], [-4.03, 6.114, 8.984], [1.301, 4.009, 9.687], [-3.548, 8.268, 9.921], [-2.354, 4.873, 10.186], [-8.999, 7.948, 10.112], [-11.966, 7.972, 10.514], [0.016, 5.856, 11.408], [-0.85, 2.936, 11.438], [-5.254, 5.782, 11.54], [-2.241, 7.186, 11.907], [2.159, 4.699, 11.968], [1.373, 1.663, 11.913], [-7.638, 7.125, 12.039], [-4.617, 8.106, 12.078], [-3.252, 4.133, 12.308], [-6.999, 10.466, 12.24], [0.038, 0.5, 13.687], [-7.153, 5.264, 13.8], [0.804, 3.439, 13.735], [-6.322, 8.199, 13.817], [-8.83, 9.72, 13.713], [-1.522, 4.982, 13.91], [-4.004, 6.422, 13.97], [-2.357, 2.244, 13.94], [-9.384, 6.978, 13.935], [-4.847, 3.707, 14.117], [-5.61, 5.938, 16.289], [-2.443, 7.125, 16.326], [-7.909, 7.587, 16.199], [-4.766, 8.767, 16.23], [-10.324, 9.146, 16.1], [-7.131, 10.375, 16.174], [-0.716, 2.714, 16.141], [2.486, 3.914, 16.087], [-3.165, 4.331, 16.316], [0.058, 5.528, 16.225], [-7.145, 5.374, 18.648], [-4.0, 6.52, 18.604], [-9.507, 6.983, 18.526], [-6.307, 8.198, 18.546], [0.113, 0.584, 18.451], [-8.685, 9.783, 18.466], [-2.35, 2.102, 18.43], [0.926, 3.367, 18.41], [-4.806, 3.68, 18.611], [-1.621, 4.856, 18.498]]}, "structure_relaxed_in_r2scan": {"lattice_angstrom": [[4.002, 4.002, 0.0], [-12.006, 8.004, 0.0], [-6.286, 3.21, 35.66]], "species": ["Nb", "Nb", "Nb", "Nb", "Nb", "Nb", "Nb", "Nb", "Nb", "Nb", "P", "P", "P", "Nb", "Nb", "Nb", "Nb", "Nb", "Nb", "Nb", "Nb", "P", "P", "Nb", "In", "In", "In", "In", "In", "P", "P", "P", "P", "P", "Ga", "Ga", "Ga", "Ga", "Ga", "P", "P", "P", "P", "P", "In", "In", "In", "In", "In", "P", "P", "P", "P", "P", "Ga", "Ga", "Ga", "Ga", "Ga", "P", "P", "P", "P", "P", "In", "In", "In", "In", "In", "P", "P", "P", "P", "P", "Ga", "Ga", "Ga", "Ga", "Ga", "P", "P", "P", "P", "P", "In", "In", "In", "In", "In", "P", "P", "P", "P", "P", "Ga", "Ga", "Ga", "Ga", "Nb", "Nb", "Nb", "Nb", "Ga", "P", "P", "P", "P", "P", "P", "Nb", "Nb", "Nb", "Nb", "Nb", "Nb", "Nb", "Nb", "Nb", "Nb", "Nb", "Nb", "Nb", "Nb", "Nb", "Nb", "Nb", "Nb", "Nb", "Nb", "Nb", "Nb", "Nb", "Nb", "Nb", "Nb", "Nb", "Nb", "Nb", "Nb"], "cartesian_positions_angstrom": [[-6.424, 7.539, -15.026], [-3.959, 6.156, -14.972], [-0.749, 7.345, -15.018], [-8.087, 11.724, -14.833], [-5.767, 10.159, -14.965], [-3.225, 8.861, -14.981], [1.764, 5.69, -14.774], [-8.951, 8.904, -14.857], [-1.477, 4.585, -14.843], [0.744, 2.681, -14.688], [-8.068, 6.848, -13.221], [-3.478, 4.369, -13.122], [-0.473, 1.338, -12.747], [-5.6, 5.733, -12.708], [2.355, 3.052, -12.556], [-2.196, 6.669, -12.69], [-10.416, 7.859, -12.5], [-7.421, 9.207, -12.492], [0.677, 5.679, -12.406], [-4.657, 8.496, -12.434], [-1.252, 3.664, -12.149], [-2.701, 8.331, -10.871], [0.863, 3.848, -10.73], [-4.175, 4.328, -10.722], [-5.941, 6.904, -10.001], [-5.991, 10.306, -9.989], [-9.863, 9.469, -9.995], [-1.67, 5.716, -9.96], [-2.005, 2.152, -9.732], [-3.959, 5.924, -8.492], [-7.935, 6.161, -8.428], [-7.958, 9.969, -8.329], [0.089, 1.88, -8.338], [0.014, 6.04, -8.136], [-7.973, 8.023, -6.976], [-4.054, 4.073, -6.955], [-3.952, 8.085, -7.173], [-0.011, -0.058, -7.006], [0.026, 3.899, -7.009], [-9.999, 7.998, -5.697], [-2.052, 8.019, -5.717], [-5.926, 8.005, -5.748], [2.005, 3.988, -5.691], [-2.002, 4.004, -5.717], [-6.003, 10.005, -4.164], [-2.001, 6.003, -4.164], [-6.003, 6.003, -4.164], [2.001, 2.001, -4.164], [-2.001, 2.001, -4.164], [-8.004, 6.003, -2.616], [0.0, 6.003, -2.616], [-4.002, 6.003, -2.616], [-8.004, 10.005, -2.616], [0.0, 2.001, -2.616], [-8.004, 8.004, -1.308], [-4.002, 4.002, -1.308], [-4.002, 8.004, -1.308], [0.0, 0.0, -1.308], [0.0, 4.002, -1.308], [-10.005, 8.004, 0.0], [-2.001, 8.004, 0.0], [-6.003, 8.004, 0.0], [2.001, 4.002, 0.0], [-2.001, 4.002, 0.0], [-6.003, 10.005, 1.549], [-2.001, 6.003, 1.549], [-6.003, 6.003, 1.549], [2.001, 2.001, 1.549], [-2.001, 2.001, 1.549], [-8.004, 6.003, 3.098], [0.0, 6.003, 3.098], [-4.002, 6.003, 3.098], [-8.004, 10.005, 3.098], [0.0, 2.001, 3.098], [-8.004, 8.004, 4.406], [-4.002, 4.002, 4.406], [-4.002, 8.004, 4.406], [0.0, 0.0, 4.406], [0.0, 4.002, 4.406], [-10.027, 7.94, 5.749], [-2.0, 8.006, 5.73], [-5.996, 7.978, 5.686], [2.002, 3.973, 5.708], [-1.998, 4.039, 5.717], [-5.986, 6.02, 7.268], [-1.93, 6.032, 7.31], [-1.869, 2.002, 7.2], [-6.065, 9.892, 7.318], [-9.933, 9.965, 7.28], [-8.006, 6.055, 8.805], [0.128, 6.129, 8.858], [-8.032, 9.915, 8.933], [-0.006, 1.994, 8.925], [-4.018, 5.999, 8.98], [1.338, 3.98, 9.655], [-3.458, 8.134, 9.991], [-2.692, 4.078, 9.731], [-8.941, 7.961, 10.101], [-11.983, 7.977, 10.501], [0.058, 5.897, 11.432], [-0.768, 3.013, 11.351], [-5.006, 5.702, 11.566], [-2.249, 7.243, 12.006], [2.189, 4.81, 11.925], [1.417, 1.728, 11.815], [-8.02, 7.452, 12.256], [-4.598, 8.114, 12.139], [-3.057, 4.242, 12.189], [-6.998, 10.524, 12.241], [0.039, 0.557, 13.605], [-7.117, 5.338, 13.836], [0.872, 3.51, 13.699], [-6.316, 8.155, 13.875], [-8.848, 9.695, 13.681], [-1.42, 5.087, 13.889], [-3.895, 6.521, 14.056], [-2.31, 2.356, 13.878], [-9.527, 6.918, 14.087], [-4.715, 3.834, 14.08], [-5.566, 5.96, 16.355], [-2.348, 7.184, 16.366], [-7.897, 7.581, 16.252], [-4.751, 8.768, 16.293], [-10.316, 9.195, 16.066], [-7.175, 10.392, 16.201], [-0.702, 2.75, 16.068], [2.487, 3.984, 16.007], [-3.08, 4.4, 16.3], [0.082, 5.577, 16.178], [-7.11, 5.421, 18.675], [-3.952, 6.557, 18.589], [-9.475, 7.045, 18.458], [-6.252, 8.223, 18.49], [0.107, 0.633, 18.333], [-8.677, 9.85, 18.358], [-2.402, 2.077, 18.318], [0.898, 3.363, 18.27], [-4.791, 3.693, 18.568], [-1.629, 4.845, 18.42]]}}, {"contact_face": "(211)", "contact_strains_percent": [3.9, -1.1], "area_angstrom2": 96.1, "formula": "Ga24In24Nb69P56", "electron_barrier_eV": 0.77, "hole_barrier_eV": 0.96, "interface_energy_J_per_m2": -0.27, "rough_electron_barriers_at_the_semiconductors_upper_and_lower_faces_from_the_field_in_its_middle_eV": [0.68, 0.86], "k_mesh": [6, 2, 1], "largest_force_eV_per_angstrom": 0.267, "relaxation_settled": true, "thickest_mixed_layer_angstrom": 2.3, "contact_atoms": 69, "contact_atoms_over_3.6_angstrom_from_the_semiconductors": 34, "structure_from_the_learned_potential": {"lattice_angstrom": [[4.002, 4.002, 0.0], [-12.006, 12.006, 0.0], [-2.585, 2.168, 36.973]], "species": ["Nb", "Nb", "Nb", "Nb", "Nb", "Nb", "Nb", "Nb", "Nb", "Nb", "Nb", "Nb", "Nb", "Nb", "P", "Nb", "Nb", "Nb", "Nb", "Nb", "Nb", "P", "P", "P", "P", "P", "P", "Nb", "In", "In", "In", "In", "In", "In", "P", "P", "P", "P", "P", "P", "Ga", "Ga", "Ga", "Ga", "Ga", "Ga", "P", "P", "P", "P", "P", "P", "In", "In", "In", "In", "In", "In", "P", "P", "P", "P", "P", "P", "Ga", "Ga", "Ga", "Ga", "Ga", "Ga", "P", "P", "P", "P", "P", "P", "In", "In", "In", "In", "In", "In", "P", "P", "P", "P", "P", "P", "Ga", "Ga", "Ga", "Ga", "Ga", "Ga", "P", "P", "P", "P", "P", "P", "In", "In", "In", "In", "In", "In", "P", "P", "P", "P", "P", "P", "Ga", "Ga", "Ga", "Ga", "Ga", "Ga", "Nb", "Nb", "P", "Nb", "P", "P", "Nb", "Nb", "Nb", "P", "P", "P", "P", "Nb", "Nb", "Nb", "Nb", "Nb", "Nb", "Nb", "Nb", "Nb", "Nb", "Nb", "Nb", "Nb", "Nb", "Nb", "Nb", "Nb", "Nb", "Nb", "Nb", "Nb", "Nb", "Nb", "Nb", "Nb", "Nb", "Nb", "Nb", "Nb", "Nb", "Nb", "Nb", "Nb", "Nb", "Nb", "Nb", "Nb", "Nb", "Nb", "Nb", "Nb", "Nb"], "cartesian_positions_angstrom": [[-0.422, 0.66, -15.495], [-3.95, 10.852, -15.403], [-6.874, 11.394, -15.393], [0.803, 5.264, -15.269], [-4.991, 6.33, -15.274], [-9.676, 12.005, -15.305], [-2.069, 5.817, -15.184], [-8.466, 9.294, -14.207], [-5.52, 8.77, -14.19], [-2.533, 8.319, -13.954], [2.207, 2.448, -13.978], [-3.498, 3.742, -13.869], [-7.219, 13.79, -13.953], [-0.453, 3.149, -13.858], [-11.508, 12.323, -13.214], [2.036, 5.131, -12.738], [-3.014, 10.859, -12.69], [-5.944, 11.016, -12.668], [-1.165, 5.697, -12.606], [-4.158, 6.319, -12.545], [-9.143, 11.572, -12.436], [-4.329, 8.846, -12.03], [-1.117, 8.098, -11.909], [-7.818, 9.235, -11.888], [-2.02, 3.471, -11.867], [1.134, 3.156, -11.749], [-7.186, 12.788, -11.629], [-8.302, 14.891, -11.248], [-10.423, 13.242, -10.028], [-5.942, 6.147, -10.024], [-2.1, 5.933, -9.962], [-5.912, 10.267, -9.913], [2.029, 5.62, -9.87], [-9.769, 10.237, -9.799], [-8.122, 14.119, -8.54], [-0.039, 5.96, -8.397], [-4.031, 6.009, -8.319], [-3.912, 9.999, -8.345], [-7.864, 10.004, -8.24], [-0.054, 1.98, -8.243], [-7.962, 7.973, -6.979], [-8.02, 12.093, -7.089], [-3.99, 3.967, -7.053], [-3.965, 8.015, -7.012], [-0.059, -0.027, -7.006], [-0.01, 4.018, -7.009], [-6.012, 12.028, -5.748], [-10.014, 12.005, -5.744], [-1.973, 7.997, -5.719], [-5.963, 8.004, -5.701], [1.974, 3.993, -5.69], [-2.013, 3.996, -5.721], [-6.003, 10.005, -4.164], [-10.005, 10.005, -4.164], [-2.001, 6.003, -4.164], [-6.003, 6.003, -4.164], [-10.005, 14.007, -4.164], [-2.001, 2.001, -4.164], [-4.002, 10.005, -2.616], [-8.004, 10.005, -2.616], [0.0, 6.003, -2.616], [-4.002, 6.003, -2.616], [-8.004, 14.007, -2.616], [0.0, 2.001, -2.616], [-8.004, 8.004, -1.308], [-8.004, 12.006, -1.308], [-4.002, 4.002, -1.308], [-4.002, 8.004, -1.308], [0.0, 0.0, -1.308], [0.0, 4.002, -1.308], [-6.003, 12.006, 0.0], [-10.005, 12.006, 0.0], [-2.001, 8.004, 0.0], [-6.003, 8.004, 0.0], [2.001, 4.002, 0.0], [-2.001, 4.002, 0.0], [-6.003, 10.005, 1.549], [-10.005, 10.005, 1.549], [-2.001, 6.003, 1.549], [-6.003, 6.003, 1.549], [-10.005, 14.007, 1.549], [-2.001, 2.001, 1.549], [-4.002, 10.005, 3.098], [-8.004, 10.005, 3.098], [0.0, 6.003, 3.098], [-4.002, 6.003, 3.098], [-8.004, 14.007, 3.098], [0.0, 2.001, 3.098], [-8.004, 8.004, 4.406], [-8.004, 12.006, 4.406], [-4.002, 4.002, 4.406], [-4.002, 8.004, 4.406], [0.0, 0.0, 4.406], [0.0, 4.002, 4.406], [-5.971, 11.955, 5.772], [-9.992, 11.991, 5.656], [-2.024, 8.038, 5.752], [-5.987, 7.967, 5.76], [2.001, 4.034, 5.69], [-2.03, 4.05, 5.686], [-9.901, 13.993, 7.156], [-9.902, 10.039, 7.231], [1.903, 6.058, 7.208], [-2.103, 6.018, 7.273], [-5.922, 9.923, 7.382], [-5.957, 6.005, 7.387], [0.028, 2.157, 8.528], [-7.931, 14.041, 8.725], [-0.104, 6.0, 8.79], [-8.001, 9.911, 8.893], [-3.979, 5.608, 9.076], [-3.901, 9.599, 9.084], [0.19, 3.984, 9.98], [-7.465, 11.793, 10.132], [-0.18, 0.609, 10.222], [-3.409, 7.496, 10.461], [-0.252, 7.376, 10.724], [-5.293, 13.11, 10.933], [-1.86, 9.845, 10.825], [-8.058, 14.168, 11.147], [-6.312, 8.198, 11.152], [-5.064, 10.331, 11.223], [-1.697, 2.585, 11.396], [1.56, 1.858, 11.593], [1.748, 4.296, 12.171], [-9.391, 11.581, 12.275], [-1.358, 4.909, 12.131], [-3.826, 5.548, 12.463], [-6.967, 10.994, 12.724], [-3.398, 9.902, 12.859], [-7.945, 15.704, 13.107], [-1.941, 7.631, 13.046], [-4.86, 7.827, 13.229], [-7.718, 8.65, 13.289], [-0.196, 2.306, 13.514], [0.866, 7.002, 13.42], [-6.645, 13.31, 13.625], [-9.41, 13.812, 13.941], [-5.251, 10.47, 14.63], [-0.597, 4.879, 14.711], [2.24, 4.32, 15.004], [-3.405, 5.468, 14.868], [-8.12, 11.093, 15.001], [-2.284, 9.957, 14.98], [-10.88, 11.685, 15.277], [-6.646, 8.411, 16.101], [-3.821, 7.881, 16.152], [-5.503, 12.893, 16.191], [0.674, 2.218, 16.353], [-8.377, 13.536, 16.483], [-2.162, 2.798, 16.16], [-0.987, 7.338, 16.108], [-4.15, 10.278, 17.527], [-5.303, 5.771, 17.603], [-6.976, 10.779, 17.55], [3.142, 4.056, 17.666], [-9.88, 11.375, 17.739], [0.29, 4.668, 17.527], [-2.498, 5.234, 17.557], [-5.655, 8.174, 18.956], [-2.841, 7.663, 18.957], [-8.503, 8.666, 18.904], [1.624, 1.9, 18.968], [-7.429, 13.248, 18.948], [-1.22, 2.508, 18.907], [-0.04, 7.098, 18.854], [-3.162, 10.074, 20.353], [-4.318, 5.543, 20.336], [-6.042, 10.59, 20.26], [-7.951, 15.756, 20.241], [-9.002, 11.139, 20.205], [1.236, 4.322, 20.246], [-1.51, 4.963, 20.248]]}, "structure_relaxed_in_r2scan": {"lattice_angstrom": [[4.002, 4.002, 0.0], [-12.006, 12.006, 0.0], [-2.697, 2.062, 36.879]], "species": ["Nb", "Nb", "Nb", "Nb", "Nb", "Nb", "Nb", "Nb", "Nb", "Nb", "Nb", "Nb", "Nb", "Nb", "P", "Nb", "Nb", "Nb", "Nb", "Nb", "Nb", "P", "P", "P", "P", "P", "P", "Nb", "In", "In", "In", "In", "In", "In", "P", "P", "P", "P", "P", "P", "Ga", "Ga", "Ga", "Ga", "Ga", "Ga", "P", "P", "P", "P", "P", "P", "In", "In", "In", "In", "In", "In", "P", "P", "P", "P", "P", "P", "Ga", "Ga", "Ga", "Ga", "Ga", "Ga", "P", "P", "P", "P", "P", "P", "In", "In", "In", "In", "In", "In", "P", "P", "P", "P", "P", "P", "Ga", "Ga", "Ga", "Ga", "Ga", "Ga", "P", "P", "P", "P", "P", "P", "In", "In", "In", "In", "In", "In", "P", "P", "P", "P", "P", "P", "Ga", "Ga", "Ga", "Ga", "Ga", "Ga", "Nb", "Nb", "P", "Nb", "P", "P", "Nb", "Nb", "Nb", "P", "P", "P", "P", "Nb", "Nb", "Nb", "Nb", "Nb", "Nb", "Nb", "Nb", "Nb", "Nb", "Nb", "Nb", "Nb", "Nb", "Nb", "Nb", "Nb", "Nb", "Nb", "Nb", "Nb", "Nb", "Nb", "Nb", "Nb", "Nb", "Nb", "Nb", "Nb", "Nb", "Nb", "Nb", "Nb", "Nb", "Nb", "Nb", "Nb", "Nb", "Nb", "Nb", "Nb", "Nb"], "cartesian_positions_angstrom": [[-0.501, 0.605, -15.506], [-3.933, 10.904, -15.386], [-6.873, 11.454, -15.351], [0.735, 5.221, -15.304], [-4.998, 6.352, -15.27], [-9.748, 12.033, -15.305], [-2.098, 5.835, -15.197], [-8.481, 9.347, -14.202], [-5.477, 8.782, -14.26], [-2.515, 8.301, -13.971], [2.109, 2.453, -13.978], [-3.503, 3.709, -13.914], [-7.291, 13.829, -13.944], [-0.529, 3.096, -13.918], [-11.509, 12.392, -13.224], [2.003, 5.073, -12.744], [-3.041, 10.884, -12.696], [-6.012, 11.01, -12.643], [-1.299, 5.663, -12.636], [-4.296, 6.309, -12.553], [-9.182, 11.568, -12.463], [-4.292, 8.866, -12.067], [-1.057, 8.031, -11.891], [-7.967, 9.196, -11.84], [-2.04, 3.386, -11.862], [1.044, 3.179, -11.678], [-7.262, 12.812, -11.632], [-8.259, 15.0, -11.268], [-10.337, 13.225, -10.028], [-5.976, 6.179, -10.02], [-2.047, 5.925, -9.939], [-5.968, 10.273, -9.895], [2.128, 5.581, -9.862], [-9.748, 10.189, -9.84], [-8.088, 14.104, -8.527], [0.027, 5.944, -8.397], [-4.021, 6.005, -8.34], [-3.941, 9.993, -8.345], [-7.89, 10.011, -8.202], [0.021, 1.972, -8.225], [-7.978, 7.961, -6.976], [-8.013, 12.095, -7.072], [-3.983, 3.96, -7.068], [-3.975, 7.994, -7.02], [-0.044, -0.032, -7.001], [0.009, 4.018, -6.999], [-6.014, 12.026, -5.728], [-10.007, 12.008, -5.73], [-1.974, 7.996, -5.727], [-5.974, 8.002, -5.7], [1.989, 3.996, -5.682], [-2.005, 3.997, -5.721], [-6.003, 10.005, -4.164], [-10.005, 10.005, -4.164], [-2.001, 6.003, -4.164], [-6.003, 6.003, -4.164], [-10.005, 14.007, -4.164], [-2.001, 2.001, -4.164], [-4.002, 10.005, -2.616], [-8.004, 10.005, -2.616], [0.0, 6.003, -2.616], [-4.002, 6.003, -2.616], [-8.004, 14.007, -2.616], [0.0, 2.001, -2.616], [-8.004, 8.004, -1.308], [-8.004, 12.006, -1.308], [-4.002, 4.002, -1.308], [-4.002, 8.004, -1.308], [0.0, 0.0, -1.308], [0.0, 4.002, -1.308], [-6.003, 12.006, 0.0], [-10.005, 12.006, 0.0], [-2.001, 8.004, 0.0], [-6.003, 8.004, 0.0], [2.001, 4.002, 0.0], [-2.001, 4.002, 0.0], [-6.003, 10.005, 1.549], [-10.005, 10.005, 1.549], [-2.001, 6.003, 1.549], [-6.003, 6.003, 1.549], [-10.005, 14.007, 1.549], [-2.001, 2.001, 1.549], [-4.002, 10.005, 3.098], [-8.004, 10.005, 3.098], [0.0, 6.003, 3.098], [-4.002, 6.003, 3.098], [-8.004, 14.007, 3.098], [0.0, 2.001, 3.098], [-8.004, 8.004, 4.406], [-8.004, 12.006, 4.406], [-4.002, 4.002, 4.406], [-4.002, 8.004, 4.406], [0.0, 0.0, 4.406], [0.0, 4.002, 4.406], [-5.969, 11.961, 5.752], [-9.996, 11.992, 5.663], [-2.028, 8.048, 5.764], [-5.989, 7.95, 5.744], [2.001, 4.04, 5.689], [-2.024, 4.041, 5.694], [-9.902, 14.003, 7.164], [-9.849, 10.029, 7.24], [1.92, 6.053, 7.232], [-2.107, 6.016, 7.272], [-5.894, 9.918, 7.326], [-5.954, 6.018, 7.418], [0.042, 2.157, 8.57], [-7.913, 13.971, 8.684], [-0.107, 6.036, 8.785], [-7.924, 9.85, 8.866], [-3.974, 5.716, 9.094], [-3.948, 9.667, 9.114], [0.194, 4.012, 9.976], [-7.56, 11.831, 9.973], [-0.004, 0.589, 10.273], [-3.452, 7.574, 10.528], [-0.233, 7.379, 10.758], [-5.306, 13.132, 10.916], [-1.895, 9.907, 10.822], [-7.961, 14.167, 11.158], [-6.387, 8.245, 11.2], [-5.068, 10.354, 11.3], [-1.746, 2.642, 11.365], [1.626, 1.919, 11.583], [1.772, 4.345, 12.175], [-9.432, 11.576, 12.2], [-1.336, 4.948, 12.11], [-3.79, 5.591, 12.427], [-7.01, 11.085, 12.708], [-3.355, 9.932, 12.902], [-7.918, 15.744, 13.087], [-1.912, 7.671, 13.038], [-4.846, 7.833, 13.23], [-7.718, 8.781, 13.334], [-0.19, 2.338, 13.483], [0.86, 7.017, 13.438], [-6.58, 13.333, 13.663], [-9.375, 13.858, 13.938], [-5.21, 10.531, 14.669], [-0.606, 4.874, 14.713], [2.238, 4.342, 14.992], [-3.421, 5.486, 14.856], [-8.06, 11.141, 15.03], [-2.263, 9.998, 15.022], [-10.85, 11.732, 15.256], [-6.631, 8.455, 16.142], [-3.834, 7.919, 16.155], [-5.466, 12.939, 16.198], [0.656, 2.225, 16.329], [-8.374, 13.583, 16.458], [-2.215, 2.778, 16.137], [-1.013, 7.313, 16.061], [-4.147, 10.316, 17.544], [-5.317, 5.807, 17.584], [-6.966, 10.803, 17.557], [3.101, 4.053, 17.634], [-9.88, 11.409, 17.703], [0.21, 4.639, 17.471], [-2.581, 5.203, 17.514], [-5.67, 8.133, 18.929], [-2.877, 7.593, 18.892], [-8.512, 8.666, 18.884], [1.54, 1.889, 18.931], [-7.478, 13.266, 18.91], [-1.35, 2.435, 18.826], [-0.148, 7.016, 18.752], [-3.253, 10.022, 20.307], [-4.443, 5.464, 20.27], [-6.125, 10.543, 20.184], [-8.06, 15.727, 20.16], [-9.092, 11.126, 20.143], [1.109, 4.233, 20.165], [-1.661, 4.863, 20.146]]}}], "notes_on_the_results": {"notes": ["in cells 1, 2, 3 and 4 the two interfaces together are rich in the semiconductor's anions, as the search could choose among a face's endings and add atoms; a real contact with fewer to draw on could have another barrier", "in all of its cells the two crystals have mixed, so the interface isn't abrupt: the barrier there is that of the mixed layer found, and not of the contact's own crystal and face, and the interface energy includes the heat of that reaction, as far as this thin cell and short search let it go", "the search could add or remove atoms at the chemical potentials given, as if from a reservoir, and the interface energy includes what that gained; had the two crystals been their only source, with pure elements left over or the alloy's proportions shifted, the same cells would give −0.23 J/m², or less if those elements reacted in turn", "along (001) this ordered alloy is a stack of pure planes, and the search tried only three of each face's four endings, so which parent compound's layer meets the contact, and a surplus of up to a plane, may come from that limit or from only a slight preference"]}, "run_times": ["structure search with the learned potential PET-MAD, 7 runs (83 to 173 atoms): 302 to 979 s each on 16 vCPUs (AMD EPYC, Intel Xeon).", "r²SCAN relaxation in our DFT code, 4 runs (118 to 173 atoms): 227 to 373 s each on 16 vCPUs (AMD EPYC, Intel Xeon).", "r²SCAN single point in our DFT code (145 atoms): 1,533 s on 16 vCPUs (Intel Xeon).", "r²SCAN single point in our DFT code, 2 runs (118 to 139 atoms): 124 to 198 s each on 16 vCPUs (AMD EPYC).", "r²SCAN single point in our DFT code (173 atoms): 254 s on 60 vCPUs (AMD EPYC)."]}